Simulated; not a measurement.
{"formula": "CsDyGeI6", "space_group": "P312", "property": "Bader charges", "method": {"name": "r²SCAN+rVV10, with Bader's analysis of the density", "program": "our DFT code", "known_error": "In our tests on ten compounds of lanthanides with 4f in the core, our DFT code's charge on the lanthanide was 0.03 to 0.08 e higher than VASP's, and no other element's differed by more."}, "notes": ["A Bader charge is not an oxidation state: in a salt it's usually smaller, and in an alloy it also counts how the atoms share the space.", "Our own script averages the atoms' charges, and gives any maximum of the density on a bond between two like atoms of a non-metal or metalloid to those atoms.", "The values leave out spin–orbit coupling.", "The remaining notes are on the crystal's structure and ground state.", "Dy is calculated as trivalent, with its 4f electrons held in the core, so their moment and levels are left out. Its PAW file is pslibrary's, regenerated with an added f projector that was set by agreement with VASP.", "The gap in r²SCAN+rVV10 is usually too narrow, but the 4f levels that are left out, above all Pr's and Tb's, can really lie inside a wide gap, and make the real one narrower still.", "With spin–orbit coupling a gap in r²SCAN+rVV10 is usually too narrow, so it needn't be nearer the real one than the gap without.", "The ground state's values with spin–orbit coupling are our DFT code's without it, plus the changes that VASP finds in r²SCAN, since our DFT code can't add it with our PAW files that hold 4f electrons in the core."], "caution": "The crystal's structure or ground state is in some doubt; see the notes after the results.", "values": {"mean_charges_e": {"Cs": 0.84, "Dy": 1.9, "Ge": 0.8, "I": -0.59}, "mean_basin_volumes_Å3": {"Cs": 40.9, "Dy": 17.3, "Ge": 19.1, "I": 52.4}}, "structure": {"cell": {"a": 7.704, "c": 8.459}, "sites": [["Cs", "1a", 0, 0, 0], ["Dy", "1d", "1/3", "2/3", 0.5], ["Ge", "1f", "2/3", "1/3", 0.5], ["I", "6l", 0.3674, 0.0024, 0.2947]], "relaxed_in": "r²SCAN+rVV10", "starting_structure": "a calculated one from the Alexandria database"}, "ground_state": {"method": "r²SCAN+rVV10", "program": "our DFT code", "energy_above_hull_meV_per_atom": 47, "magnetic_order_without_4f_moments": "none"}, "notes_on_the_results": {"notes": ["The basins leave out 10% of the cell, where the density is under 0.001 electrons per bohr³.", "The remaining notes are on the crystal's structure and ground state.", "The ground state's band edges weren't searched for again with spin–orbit coupling, so its gap with that may be too wide."]}, "run_times": {"this_property": ["Our DFT code, r²SCAN+rVV10 single point with Bader charges (9 atoms, 5×5×5 k-mesh): 22 s on 4 vCPUs (AMD EPYC)."]}}